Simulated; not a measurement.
{"formula": "TiF3", "space_group": "C2/c", "property": "orbital make-up of the electronic states", "method": {"name": "r²SCAN+U (U = 1.4 eV on Ti), with Löwdin's projections of the states", "program": "our DFT code", "known_error": "In our tests on eleven compounds of Cr to Ni, VASP's U, which acts on other orbitals than our DFT code's, gave the d states 1 to 9 points more of the valence edge, in one made the lowest empty state another band's, and moved the d states' centre up by up to 0.4 eV and the anion's p down by up to 0.6 in the five where those were compared, while another choice of orbitals often changes a share by 10 to 60% of itself."}, "notes": ["Our DFT code projects the states on free atoms' orbitals, made orthogonal by Löwdin's method, and our own script averages over energy, so counts and shares are approximate.", "A shell's centre is the mean energy of the middle 80% of its filled states, over all its element's atoms, and its marks are the means around their 10% and 90% points. Its count includes its share of the bonds, so a formally empty shell has one too.", "What a shell has below the lowest energy that is counted, as in the 2s bands of N, O and F, is left out, so its count can be short.", "Energies are from the valence-band top, and states are counted down to −12 eV. A shell may have gaps between its marks, so its centre is a mean and needn't be a level. Weight in a distant band can pull a mark far out, and the centre too.", "The U lowers the filled states of the shell that it acts on and raises the empty ones, so these figures depend on its size.", "The shares of the highest filled and the lowest empty state are means over any states that are degenerate with them. Those within 0.3 eV can differ, since a flatter band nearby can outweigh that state.", "The rest of the states lies in shells that aren't named, such as most elements' outer s, or in no orbital, as between the atoms. Most metals' empty p shells aren't projected on, so their neighbours' counts and shares take in part of that weight.", "The remaining notes are on the crystal's structure and ground state.", "In our tests on five chlorides and bromides, the gap in r²SCAN with a U was up to 1.5 eV too narrow. We have tested no fluoride, whose gap may be several eV too narrow.", "r²SCAN+U can choose the wrong magnetic order, or give one to a crystal that really has none.", "A U can give moments to a compound with one d electron that really has none, as it does the metal SrVO₃, and VO₂, whose ions really pair.", "With a U, an order of the d orbitals can distort a crystal far more than it really does."], "caution": "The crystal's structure or ground state is in some doubt; see the notes after the results.", "values": {"filled_shells": {"Ti 3d": {"electrons_per_atom": 1.9, "centre_eV": -3.63, "lower_mark_eV": -7.4, "upper_mark_eV": -0.1}, "F 2p": {"electrons_per_atom": 5.6, "centre_eV": -5.87, "lower_mark_eV": -7.3, "upper_mark_eV": -4.8}}, "shares_within_0.3_eV_of_the_valence_band_top_percent": {"Ti 3d": 86, "F 2p": 12, "the rest": 2}, "shares_within_0.3_eV_of_the_conduction_band_bottom_percent": {"Ti 3d": 96, "F 2p": 3}, "shares_of_the_highest_filled_state_percent": {"Ti 3d": 84, "F 2p": 15, "the rest": 1}, "shares_of_the_lowest_empty_state_percent": {"Ti 3d": 99, "F 2p": 1}, "other_spins_edge_below_the_valence_band_top_eV": 4.54, "other_spins_edge_above_the_conduction_band_bottom_eV": 0.69, "top_and_bottom_have_opposite_spins": false}, "structure": {"cell": {"a": 8.956, "b": 5.312, "c": 5.487, "beta": 122.1}, "sites": [["Ti", "4c", 0.25, 0.25, 0], ["F", "4e", 0, 0.6458, 0.25], ["F", "8f", 0.2007, 0.051, 0.2444]], "relaxed_in": "r²SCAN+U (U = 1.4 eV on Ti)", "starting_structure": "a measured one from the Crystallography Open Database"}, "ground_state": {"method": "r²SCAN+U", "program": "our DFT code", "energy_above_hull_meV_per_atom": 0, "magnetic_order": "ferromagnetic"}, "notes_on_the_results": {"notes": ["The remaining notes are on the crystal's structure and ground state.", "The crystal's relaxation began in space group R-3c with 8 atoms in the primitive cell, and didn't keep that symmetry.", "The electrons with a U may settle in several states, and this is the lowest that a search found in this cell."]}, "run_times": {"this_property": ["Our DFT code, r²SCAN+U single point with density of states (8 atoms, 6×6×6 k-mesh, 2,028-point k-mesh for the density of states, spin-polarised): 56 s on 16 vCPUs (Intel Xeon)."]}}